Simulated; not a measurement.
{"formula": "KNaUF6", "space_group": "P-3", "property": "Bader charges", "method": {"name": "r²SCAN+U (U = 1 eV on uranium), with Bader's analysis of the density", "program": "our DFT code", "known_error": "In our tests on over 100 crystals, our DFT code's and VASP's mean charges of an element differed by 0.01 e in the median, and by about 0.3 e at most, in perchlorates, where our DFT code's match a calculation with all the electrons."}, "notes": ["A Bader charge is not an oxidation state: in a salt it's usually smaller, and in an alloy it also counts how the atoms share the space.", "Our own script averages the atoms' charges, and gives any maximum of the density on a bond between two like atoms of a non-metal or metalloid to those atoms.", "The values leave out spin–orbit coupling.", "The remaining notes are on the crystal's structure and ground state.", "The ground state's moments on uranium are the spins alone, without the orbital moments that spin–orbit coupling brings. The real moments on uranium, and their order, may be quite different, or they may vanish.", "In our tests on UO₂, CeO₂ and CeF₃, the gap in r²SCAN+U was about 1 to 3 eV too narrow (against the measured gaps in Chen and Kaltsoyannis, J. Phys. Chem. C 126, 11426, 2022; Lukens et al., Chemical Science, 2023; and Itoh et al., Journal of Luminescence, 2009).", "With spin–orbit coupling a gap in r²SCAN+U is usually too narrow, so it needn't be nearer the real one than the gap without.", "r²SCAN+U can choose the wrong magnetic order, or give one to a crystal that really has none."], "caution": "The crystal's structure or ground state is in some doubt; see the notes after the results.", "values": {"mean_charges_e": {"K": 0.9, "Na": 0.91, "U": 2.91, "F": -0.79}, "mean_basin_volumes_Å3": {"K": 18.4, "Na": 8.8, "U": 15.0, "F": 14.4}}, "structure": {"cell": {"a": 6.225, "c": 7.77}, "sites": [["K", "2d", "1/3", "2/3", 0.1103], ["Na", "2c", 0, 0, 0.2736], ["U", "2d", "1/3", "2/3", 0.621], ["F", "6g", 0.0799, 0.39, 0.4027], ["F", "6g", 0.1097, 0.3849, 0.8212]], "relaxed_in": "r²SCAN+U (U = 1 eV on uranium)", "starting_structure": "a guess, made by putting other elements into another crystal's structure, and relaxing or resizing it with learned potentials"}, "ground_state": {"method": "r²SCAN+U", "program": "our DFT code", "energy_above_hull_meV_per_atom": 0, "magnetic_order": "antiferromagnetic", "kind_of_order_is_decided_in_this_method": false}, "notes_on_the_results": {"notes": ["The remaining notes are on the crystal's structure and ground state.", "The magnetic order is undecided, since the lowest states are too close to rank with confidence.", "The gap depends on the order: in r²SCAN+U and on the same k-points, another state, with a net moment of 2.0 μB per formula unit, has a gap that is 0.14 eV narrower."]}, "run_times": {"this_property": ["Our DFT code, r²SCAN+U single point with Bader charges (18 atoms, 144 k-points, spin-polarised): 44 s on 16 vCPUs (Intel Xeon)."]}}